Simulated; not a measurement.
{"formula": "Na3RhO4", "space_group": "P2/c", "property": "Bader charges", "method": {"name": "r²SCAN, with Bader's analysis of the density", "program": "our DFT code", "known_error": "In our tests on over 100 crystals, our DFT code's and VASP's mean charges of an element differed by 0.01 e in the median, and by about 0.3 e at most, in perchlorates, where our DFT code's match a calculation with all the electrons."}, "notes": ["Sites are numbered by element in the order of the structure's list, and are given only where an element's atoms differ by 0.05 e or more.", "A Bader charge is not an oxidation state: in a salt it's usually smaller, and in an alloy it also counts how the atoms share the space.", "Our own script averages the atoms' charges, and gives any maximum of the density on a bond between two like atoms of a non-metal or metalloid to those atoms.", "Electrons between the atoms, as in an electride, count as an atom's unless the density has a maximum there.", "The remaining notes are on the crystal's structure and ground state.", "Without a U, r²SCAN can turn an insulating oxide or halide with moments into a metal.", "r²SCAN can give a metal moments that are too large, or that the real one lacks, and can choose the wrong order."], "caution": "The crystal's structure or ground state is in some doubt; see the notes after the results.", "values": {"mean_charges_e": {"Na": 0.86, "Rh": 1.74, "O": -1.08}, "charges_of_unlike_sites_e": {"O1": -1.12, "O2": -1.05}, "mean_basin_volumes_Å3": {"Na": 7.8, "Rh": 10.7, "O": 14.5}}, "structure": {"cell": {"a": 5.653, "b": 6.425, "c": 5.38, "beta": 109.76}, "sites": [["Na", "2e", 0, 0.1189, 0.25], ["Na", "2e", 0, 0.619, 0.25], ["Na", "2f", 0.5, 0.3809, 0.25], ["Rh", "2f", 0.5, 0.8729, 0.25], ["O", "4g", 0.2765, 0.3324, 0.5381], ["O", "4g", 0.3045, 0.1007, 0.9971]], "relaxed_in": "r²SCAN", "starting_structure": "a calculated one from the Alexandria database"}, "ground_state": {"method": "r²SCAN", "program": "our DFT code", "energy_above_hull_meV_per_atom": 18, "magnetic_order": "antiferromagnetic", "kind_of_order_is_decided_in_this_method": false}, "notes_on_the_results": {"notes": ["The remaining notes are on the crystal's structure and ground state.", "The crystal lies 18 meV per atom above another structure of this formula, one from our own calculations in space group C2/m.", "The magnetic order is undecided, since the lowest states are too close to rank with confidence.", "The ground state leaves out spin–orbit coupling, which is strong on Rh, and can change or remove the moments, and with them the order and any gap."]}, "run_times": {"this_property": ["Our DFT code, r²SCAN single point with Bader charges (32 atoms, 240 k-points, spin-polarised): 90 s on 16 vCPUs (Intel Xeon)."]}}